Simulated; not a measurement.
{"material": "Hf0.5Zr0.5O2 with Ti on 6.25% of the cation sites, as a (001) film at +2% biaxial strain", "series": ["Hf0.5Zr0.5O2 with 2 X on cation sites, in a cell of 32 formula units, as a (001) film at +2% strain: the element X changes", "Hf0.5Zr0.5O2 with 2 Ti on cation sites, in a cell of 32 formula units, as a (001) film: the strain changes", "Fluorite oxides with 2 Ti on cation sites, in a cell of 32 formula units, as a (001) film at +2% strain: the host changes", "Hf0.5Zr0.5O2 with n Ti on cation sites, in a cell of 32 formula units, as a (001) film at +2% strain: the number n changes"], "method": "Plane-wave PAW DFT in our DFT code, with static nuclei, in a neutral periodic cell of 32 formula units, Hf15Zr15Ti2O64. Structures were searched with the learned potential PET-MAD, which also proposed the steps, and relaxed on r²SCAN+rVV10's forces at the k-point (¼, ¼, ¼). Values in r²SCAN, PBEsol and LDA are each relaxed again in that functional, on its own lattice, and HSE06's are single points on the r²SCAN+rVV10 structures. Energies, gaps and charges are taken on four k-points that include Γ, after a search for lower electronic states, which also tries spin in the main method, and in the others if the gap is narrow. A gap is between the last filled and the first empty level there, a defect's included. The smooth cutoff is centred at 570 eV, or 510 eV in HSE06. The film is a bulk cell with no surfaces, whose plane is held at this strain from the same composition's stress-free polar phase (positive is tensile). It can stretch and shear out of that plane. The polar phase's long axis is a, its polar and spacer layers alternate along b, and its polar axis is c. Space groups are those of the pure oxides. Each phase was tested for a plateau by relaxing its atoms further, towards 0.001 eV/Å, and then its cell if they moved, and any fall of over 0.5 meV per formula unit was kept. The cations are in one fixed quasi-random arrangement. Coordinations are Hoppe's effective ones, with their weighted bond lengths. The search for the tetragonal phase leans against forms in which Hf and Zr lose their eighth bond, and of two searches for a sevenfold phase, one that keeps it whole is preferred to one that half collapses. Each rival phase is clamped to the same plane, in the lowest of the orientations that fit it best. The polar phase has the film's named orientation, and is listed again in its own lowest one, which is the fair match for its rivals. Lattices are in the first one's axes. The orientations that are tried follow the pure phase's shape and symmetry, so with dopants or vacancies an untried one can lie lower. The other methods keep the main one's orientations, which needn't be their lowest, as the functionals differ in how far they favour a denser one. A phase that wasn't found may last in an orientation that fits less well. Two cells' levels are lined up by the mean electrostatic potential at their O atoms. There is no vibrational, surface or interface energy.", "known_errors": ["The checks against measurements give mean differences, for r²SCAN+rVV10 unless another method is named. Our marks were set beforehand. A value's is in brackets, and changes between compositions or stresses have to be within 50% of their size, with 80% going the right way.", "The polar phase's lattice constants, against measured ones of HfO2 with Ce, Y or Zr and of ZrO2: 0.6% off on 16 values (mark 1%). This met our marks.", "The HSE06 gap, against a film of Hf0.5Zr0.5O2: 6% too high on 1 value (mark 10%). This met our marks.", "The tetragonal phase's energy over the monoclinic's at 0 K, against the heats of that change in hot HfO2 and ZrO2: 28% too high on 2 values (mark 30%); the change is 98% off. This missed our marks.", "Whether the dopants with which one lab found a high remanent polarisation (Y, La, Sr, Ba, Nd, Sm and Er) favour polar over monoclinic HfO2, at 6.25%, more than those with a low one (Al, Ga, In, Mg, Co and Ni): 42 of 42 pairs go the right way. This met our marks. The order within either group wasn't tested.", "Which way HfO2's phases move with more Y, Sr, Ba, Mg or Ce, against experiment: 5 of 6 go the right way. This met our marks. The wrong one is Mg's.", "Other dopants weren't checked, nor the effects of vacancies or strain.", "VASP's r²SCAN+rVV10 differs by 6% on 23 energies (of 36 meV per formula unit on average).", "In undoped crystals, on 33 energies (of 47 meV per formula unit on average), the differences from the RPA are 6% for r²SCAN+rVV10, 33% for r²SCAN, 13% for PBEsol, 35% for LDA and 50% for HSE06.", "A doped cell's stress-free phases are searched twice, the second time harder. So a lower form may remain.", "Another quasi-random arrangement of the dopants changed 84 energies between phases by 24% on average, and 28 meV per formula unit at most."], "energy_over_the_polar_phase_meV_per_formula_unit": {"monoclinic (P2₁/c)": {"r²SCAN+rVV10": -68.9, "r²SCAN": -84.1, "PBEsol": -86.5, "LDA": -77.8, "HSE06": -92.0, "methods_agree_on_the_sign": "yes"}, "antipolar orthorhombic (Pbca)": {"r²SCAN+rVV10": -13.7, "r²SCAN": -2.2, "PBEsol": -12.4, "LDA": -20.1, "HSE06": 3.0, "methods_agree_on_the_sign": "no"}, "best-oriented polar": {"r²SCAN+rVV10": -12.3, "r²SCAN": -12.6, "PBEsol": -11.2, "LDA": -11.1, "HSE06": -11.6, "methods_agree_on_the_sign": "yes"}}, "lowest_of_these": {"r²SCAN+rVV10": "monoclinic", "r²SCAN": "monoclinic", "PBEsol": "monoclinic", "LDA": "monoclinic", "HSE06": "monoclinic"}, "changes": {"from": "Hf0.5Zr0.5O2 with Ti on 6.25% of the cation sites, as a (001) film at 0% biaxial strain", "the monoclinic (P2₁/c) phase's energy over that of the polar phase in the film's named orientation, in meV per formula unit": {"r²SCAN+rVV10": -32.2, "r²SCAN": -35.4, "PBEsol": -32.9, "LDA": -34.4, "HSE06": -34.8, "methods_agree_on_the_sign": "yes"}, "the antipolar orthorhombic (Pbca) phase's energy over that of the polar phase in the film's named orientation, in meV per formula unit": {"r²SCAN+rVV10": -1.5, "r²SCAN": 4.0, "PBEsol": -2.2, "LDA": -6.8, "HSE06": 6.4, "methods_agree_on_the_sign": "no"}, "the best-oriented polar phase's energy over that of the polar phase in the film's named orientation, in meV per formula unit": {"r²SCAN+rVV10": -12.3, "r²SCAN": -12.6, "PBEsol": -11.2, "LDA": -11.1, "HSE06": -11.6, "methods_agree_on_the_sign": "yes"}, "the polar phase's gap, in eV": {"r²SCAN+rVV10": 0.06, "r²SCAN": 0.11, "PBEsol": 0.04, "LDA": -0.01, "HSE06": 0.06, "methods_agree_on_the_sign": "too close to tell"}, "the polar phase's last filled and first empty levels, in eV": {"HSE06": [-0.05, 0.01]}}, "phases": {"polar orthorhombic (Pca2₁)": {"search": "PET-MAD relaxed 17 starts, of which 17 kept this phase, and r²SCAN+rVV10 refined 1.", "r²SCAN+rVV10": {"a_b_c_A": [5.348, 5.119, 5.002], "angles_deg": [90.3, 90.0, 90.0], "volume_per_cation_site_A3": 34.23, "by_element": {"Ti": {"coordination": 5.4, "bond_A": 1.981, "bader_charge_e": 2.35}, "Hf": {"coordination": 6.5, "bond_A": 2.134, "bader_charge_e": 2.73}, "Zr": {"coordination": 6.5, "bond_A": 2.151, "bader_charge_e": 2.69}, "O": {"coordination": 3.2, "bond_A": 2.13, "bader_charge_e": -1.35}}, "mean_anion_shifts_from_fluorite_A": {"tetragonal_along_a": 0.392, "polar_along_c": 0.244, "antipolar_along_c": 0.263}, "mean_stress_in_the_plane_GPa": 7.3, "rms_shift_from_the_pure_phase_A": 0.11}, "r²SCAN": {"a_b_c_A": [5.37, 5.131, 5.02], "angles_deg": [90.4, 89.9, 90.0]}, "PBEsol": {"a_b_c_A": [5.338, 5.114, 4.992], "angles_deg": [90.3, 90.0, 90.0]}, "LDA": {"a_b_c_A": [5.289, 5.076, 4.942], "angles_deg": [90.2, 90.0, 90.0]}, "gap_eV": {"r²SCAN+rVV10": 3.46, "r²SCAN": 3.51, "PBEsol": 3.06, "LDA": 3.03, "HSE06": 4.73}}, "monoclinic (P2₁/c)": {"search": "PET-MAD relaxed 18 starts, of which 18 kept this phase, and r²SCAN+rVV10 refined 2.", "r²SCAN+rVV10": {"a_b_c_A": [5.348, 5.119, 5.116], "angles_deg": [90.0, 99.6, 90.0], "volume_per_cation_site_A3": 34.52, "by_element": {"Ti": {"coordination": 5.5, "bond_A": 1.995, "bader_charge_e": 2.35}, "Hf": {"coordination": 6.7, "bond_A": 2.124, "bader_charge_e": 2.72}, "Zr": {"coordination": 6.7, "bond_A": 2.134, "bader_charge_e": 2.68}, "O": {"coordination": 3.4, "bond_A": 2.123, "bader_charge_e": -1.34}}, "mean_stress_in_the_plane_GPa": -0.1}, "r²SCAN": {"a_b_c_A": [5.37, 5.131, 5.126], "angles_deg": [90.0, 99.6, 90.0]}, "PBEsol": {"a_b_c_A": [5.338, 5.114, 5.112], "angles_deg": [90.0, 99.9, 90.0]}, "LDA": {"a_b_c_A": [5.289, 5.076, 5.072], "angles_deg": [90.0, 100.0, 90.0]}, "gap_eV": {"r²SCAN+rVV10": 3.39, "r²SCAN": 3.42, "PBEsol": 2.99, "LDA": 2.99, "HSE06": 4.65}, "last_filled_and_first_empty_levels'_shifts_from_the_polar_phase_eV": {"HSE06": [0.09, 0.0]}}, "antipolar orthorhombic (Pbca)": {"search": "PET-MAD relaxed 18 starts, of which 18 kept this phase, and r²SCAN+rVV10 refined 1.", "r²SCAN+rVV10": {"a_b_c_A": [5.348, 5.119, 4.913], "volume_per_cation_site_A3": 33.63, "by_element": {"Ti": {"coordination": 6.1, "bond_A": 2.048, "bader_charge_e": 2.35}, "Hf": {"coordination": 6.8, "bond_A": 2.147, "bader_charge_e": 2.73}, "Zr": {"coordination": 6.8, "bond_A": 2.159, "bader_charge_e": 2.69}, "O": {"coordination": 3.4, "bond_A": 2.142, "bader_charge_e": -1.34}}, "mean_stress_in_the_plane_GPa": 7.8}, "r²SCAN": {"a_b_c_A": [5.37, 5.131, 4.926]}, "PBEsol": {"a_b_c_A": [5.338, 5.114, 4.907]}, "LDA": {"a_b_c_A": [5.289, 5.076, 4.867]}, "gap_eV": {"r²SCAN+rVV10": 3.35, "r²SCAN": 3.33, "PBEsol": 2.98, "LDA": 3.0, "HSE06": 4.61}, "last_filled_and_first_empty_levels'_shifts_from_the_polar_phase_eV": {"HSE06": [-0.09, -0.21]}}, "tetragonal (P4₂/nmc)": {"search": "PET-MAD relaxed 1 start, of which 0 kept this phase, and r²SCAN+rVV10 refined 1.", "not_found": "In r²SCAN+rVV10 it relaxed to a structure nearer to the monoclinic phase. It ended 0.07 Å rms from the pure monoclinic phase, with 0 atoms over 0.7 Å from its sites, and 9% of the way to the Pbcn phase. That end lies at -68.5 meV per formula unit from the polar phase."}, "non-polar orthorhombic (Pbcn)": {"search": "PET-MAD relaxed 2 starts, of which 0 kept this phase, and r²SCAN+rVV10 refined 1.", "not_found": "In r²SCAN+rVV10 it relaxed to a structure nearer to the polar phase. It ended 0.10 Å rms from the pure polar phase, with 0 atoms over 0.7 Å from its sites, and 13% of the way to the Pbcn phase. That end lies at -12.3 meV per formula unit from the polar phase."}, "best-oriented polar": {"search": "PET-MAD relaxed 18 starts, of which 18 kept this phase, and r²SCAN+rVV10 refined 2.", "r²SCAN+rVV10": {"a_b_c_A": [5.348, 5.119, 4.972], "angles_deg": [90.3, 90.0, 90.0], "volume_per_cation_site_A3": 34.03, "by_element": {"Ti": {"coordination": 5.4, "bond_A": 1.983, "bader_charge_e": 2.36}, "Hf": {"coordination": 6.5, "bond_A": 2.132, "bader_charge_e": 2.73}, "Zr": {"coordination": 6.6, "bond_A": 2.148, "bader_charge_e": 2.69}, "O": {"coordination": 3.3, "bond_A": 2.127, "bader_charge_e": -1.34}}, "mean_stress_in_the_plane_GPa": 5.3}, "r²SCAN": {"a_b_c_A": [5.37, 5.131, 4.988], "angles_deg": [90.3, 90.0, 90.0]}, "PBEsol": {"a_b_c_A": [5.338, 5.114, 4.963], "angles_deg": [90.3, 90.0, 90.0]}, "LDA": {"a_b_c_A": [5.289, 5.076, 4.916], "angles_deg": [90.2, 90.0, 90.0]}, "gap_eV": {"r²SCAN+rVV10": 3.46, "r²SCAN": 3.52, "PBEsol": 3.06, "LDA": 3.04, "HSE06": 4.75}, "last_filled_and_first_empty_levels'_shifts_from_the_polar_phase_eV": {"HSE06": [-0.01, 0.01]}}}, "r²SCAN+rVV10_structure_of_the_polar_phase": {"cell_A": [[10.695, 0.0, 0.0], [0.0, 10.238, 0.0], [-0.003, -0.056, 10.003]], "fractional_positions": {"Ti": "0.0264 0.9969 0.0062; 0.2250 0.4979 0.2608", "Hf": "0.0164 0.0088 0.4998; 0.9816 0.2397 0.7523; 0.0115 0.5059 0.5015; 0.9866 0.7426 0.2538; 0.2649 0.2412 0.5016; 0.2629 0.7382 0.4935; 0.4877 0.2482 0.2528; 0.4822 0.2457 0.7502; 0.5184 0.5107 0.9967; 0.5160 0.5061 0.4985; 0.4864 0.7430 0.2487; 0.7310 0.0108 0.7486; 0.7645 0.2441 0.9970; 0.7669 0.2422 0.4975; 0.7655 0.7478 0.0016", "Zr": "0.9862 0.2375 0.2443; 0.0185 0.5080 0.0032; 0.9855 0.7456 0.7500; 0.2372 0.0082 0.2505; 0.2322 0.0054 0.7536; 0.2631 0.2474 0.0030; 0.2327 0.5080 0.7465; 0.2683 0.7382 0.0025; 0.5122 0.0094 0.9996; 0.5138 0.0089 0.4977; 0.4824 0.7433 0.7450; 0.7366 0.0079 0.2447; 0.7375 0.5064 0.2492; 0.7362 0.5100 0.7491; 0.7636 0.7460 0.5000", "O": "0.1421 0.1412 0.1281; 0.1132 0.1429 0.3783; 0.1377 0.1434 0.6291; 0.0983 0.1317 0.8818; 0.0712 0.4058 0.1793; 0.1816 0.4089 0.4246; 0.0657 0.4065 0.6746; 0.1804 0.4060 0.9221; 0.1511 0.6313 0.1340; 0.1074 0.6389 0.3780; 0.1358 0.6434 0.6254; 0.1116 0.6456 0.8799; 0.0689 0.9056 0.1705; 0.1791 0.9046 0.4228; 0.0661 0.9091 0.6745; 0.1809 0.9086 0.9326; 0.3915 0.1204 0.1265; 0.3624 0.1098 0.3755; 0.3871 0.1107 0.6252; 0.3547 0.1154 0.8757; 0.3153 0.3604 0.1838; 0.4315 0.3411 0.4301; 0.3168 0.3439 0.6751; 0.4310 0.3465 0.9275; 0.4043 0.6243 0.1114; 0.3525 0.6044 0.3597; 0.3855 0.6091 0.6144; 0.3622 0.6083 0.8682; 0.3221 0.8484 0.1746; 0.4292 0.8400 0.4261; 0.3135 0.8419 0.6724; 0.4284 0.8486 0.9187; 0.6415 0.1436 0.1229; 0.6126 0.1441 0.3723; 0.6373 0.1449 0.6230; 0.6035 0.1416 0.8732; 0.5684 0.4089 0.1746; 0.6804 0.4062 0.4256; 0.5656 0.4103 0.6771; 0.6832 0.4092 0.9249; 0.6472 0.6410 0.1234; 0.6084 0.6401 0.3730; 0.6370 0.6412 0.6225; 0.6114 0.6461 0.8739; 0.5688 0.9073 0.1744; 0.6809 0.9095 0.4248; 0.5664 0.9088 0.6740; 0.6828 0.9108 0.9268; 0.8964 0.1030 0.1105; 0.8637 0.1090 0.3682; 0.8877 0.1094 0.6184; 0.8470 0.1249 0.8609; 0.8209 0.3409 0.1739; 0.9303 0.3437 0.4229; 0.8183 0.3456 0.6717; 0.9316 0.3481 0.9251; 0.8953 0.6121 0.1261; 0.8606 0.6107 0.3757; 0.8880 0.6106 0.6253; 0.8614 0.6193 0.8760; 0.8191 0.8404 0.1801; 0.9317 0.8452 0.4264; 0.8172 0.8449 0.6790; 0.9354 0.8609 0.9313"}}, "run_times": ["one phase's search with PET-MAD, and its r²SCAN+rVV10 relaxations in our DFT code, 5 runs (96 atoms): 172 to 412 s each on 4 vCPUs (AMD EPYC).", "one phase's search with PET-MAD, and its r²SCAN+rVV10 relaxations in our DFT code, 5 runs (96 atoms): 161 to 458 s each on 8 vCPUs (AMD EPYC).", "tighter r²SCAN+rVV10 relaxations of the phases in our DFT code, 5 runs (96 atoms): 65 to 154 s each on 8 vCPUs (AMD EPYC, AMD EPYC 9755, Intel Xeon).", "one phase's r²SCAN+rVV10 relaxations in our DFT code as a clamped film, with starts and steps from PET-MAD, 6 runs (96 atoms): 202 to 611 s each on 8 vCPUs (AMD EPYC, Intel Xeon).", "r²SCAN+rVV10 single points in our DFT code, with a search for lower electronic states and Bader charges (96 atoms): 1,477 s on 8 vCPUs (AMD EPYC).", "the phases, bands and saddle relaxed again in r²SCAN, in our DFT code, with steps from PET-MAD (96 atoms): 3,806 s on 8 vCPUs (Intel Xeon).", "tighter r²SCAN relaxations of the phases in our DFT code (96 atoms): 681 s on 8 vCPUs (Intel Xeon).", "r²SCAN single points in our DFT code, with a search for lower electronic states (96 atoms): 1,135 s on 8 vCPUs (Intel Xeon).", "the phases, bands and saddle relaxed again in PBEsol, in our DFT code, with steps from PET-MAD (96 atoms): 2,672 s on 8 vCPUs (Intel Xeon).", "tighter PBEsol relaxations of the phases in our DFT code (96 atoms): 223 s on 8 vCPUs (Intel Xeon).", "PBEsol single points in our DFT code, with a search for lower electronic states (96 atoms): 142 s on 8 vCPUs (AMD EPYC).", "the phases, bands and saddle relaxed again in LDA, in our DFT code, with steps from PET-MAD (96 atoms): 2,125 s on 8 vCPUs (AMD EPYC).", "tighter LDA relaxations of the phases in our DFT code (96 atoms): 570 s on 8 vCPUs (Intel Xeon).", "LDA single points in our DFT code, with a search for lower electronic states (96 atoms): 246 s on 8 vCPUs (AMD EPYC).", "HSE06 single points in our DFT code, with a search for lower electronic states (96 atoms): 3,475 s on 16 vCPUs (Intel Xeon).", "HSE06 single points in our DFT code, with a search for lower electronic states (96 atoms): 89 s on one H100."]}